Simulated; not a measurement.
{"formula": "HC(NH2)2SnI3", "space_group": "Amm2", "property": "refractive index and optical absorption", "method": {"name": "r²SCAN with spin–orbit coupling, by independent particles, with the shift that would give HSE06's gap without the coupling, and without excitons, local fields or phonons", "program": "dft", "known_error": "In our tests it missed 15 measured gaps of compounds of Tl, Pb or Bi by 0.4 eV on average, mostly too low, and eight refractive indices were 4% too high."}, "notes": ["Each transition is smeared by 0.1 eV, which limits how well an onset is placed.", "Local fields, which are strong in a molecule or a molecular ion, would lower the index most along its bonds, and can halve the birefringence.", "If this is a halide perovskite, its gap with the coupling is far too narrow: in our tests by 0.5 eV with germanium, and in static cubic cells by 1.1 to 2.1 with tin and 1.5 with lead.", "The remaining notes are on the crystal's structure and ground state.", "With spin–orbit coupling a gap in r²SCAN is usually too narrow, so it needn't be nearer the real one than the gap without."], "structure": {"cell": {"a": 6.483, "b": 8.69, "c": 9.141}, "sites": [["Sn", "2a", 0, 0, 0], ["C", "2b", 0.5, 0, 0.475], ["N", "4c", 0.3226, 0, 0.5421], ["H", "2b", 0.5, 0, 0.3562], ["H", "4c", 0.1925, 0, 0.4817], ["H", "4c", 0.3104, 0, 0.6525], ["I", "2b", 0.5, 0, -0.015], ["I", "4d", 0, 0.2431, 0.2781]], "relaxed_in": "r²SCAN", "starting_structure": "a calculated one from the Materials Project"}, "values": {"refractive_index_at_long_wavelengths": 2.57, "electronic_permittivity": 6.6, "refractive_index_at_589_nm": 2.93, "refractive_index_at_589_nm_by_polarisation": {"along a": 2.99, "along b": 2.94, "along c": 2.87}, "birefringence_at_long_wavelengths": 0.109, "birefringence_at_589_nm": 0.124, "abbe_number": null, "onset_of_direct_absorption_at_1_per_μm_eV": 0.92, "onset_above_band_gap_eV": 0.13, "onset_of_direct_absorption_at_10_per_μm_eV": 1.72, "direct_absorption_at_589_nm_per_μm": 21, "efficiency_of_an_ideal_solar_cell_0.5_μm_thick_by_direct_absorption_percent": 22.6}, "measured": ["The measured band gap is 1.41 eV, at an unstated temperature, taken here to be of the form with space group Amm2 (quoted by Hoefler et al., Monatshefte für Chemie, 2017).", "The measured electronic permittivity is 8 ± 0.9, by infrared reflectance, on films (Lim et al., ACS Energy Letters, 2025).", "A measured gap includes the effects of vibrations and of spin–orbit coupling, which usually narrow it, and an optical one is lower again by the exciton's binding. Where the gap is indirect, a value that isn't said to be direct or indirect may be the lowest direct gap.", "Measured on SnH5CI3N2 (Amm2): electronic permittivity 8 (film, doped, Drude-Lorentz fit of mid-infrared reflectance near 1710 cm-1)."], "ground_state": {"method": "r²SCAN", "program": "dft", "energy_above_hull_meV_per_atom": 58, "magnetic_order": "none"}, "notes_on_the_results": {"notes": ["Every transition is moved up by 0.24 eV, which without the coupling would make the least direct gap 1.06 eV, as in HSE06. The coupling narrows r²SCAN's least direct gap by 0.27 eV, to 0.55 eV, which the shift makes 0.79 eV. It narrows r²SCAN's band gap by 0.27 eV, and the same change turns the 1.06 eV in HSE06 into 0.79 eV.", "Some polarisation reaches 1 per μm at 0.89 eV, and at 1.21 eV all of them do, a spread of 0.32 eV. By axis, it is first reached at 0.89 eV along a, 0.97 eV along b and 1.11 eV along c. In between, the strongest absorption falls back to 1.3 per μm, at 1.12 eV.", "Up to 8 eV, the mean ε₂, smoothed, has peaks of 6.4 at 2.9 eV and 3.6 at 6.5 eV.", "Light of 589 nm lies above the direct gap, so the index there is the real part of a complex one, which we haven't tested and which can change fast with the wavelength. The mean index doesn't rise from 656 nm to 486, where it is 2.94 and 2.55, so it has no Abbe number.", "Sunlight (AM1.5G) offers 55.3 mA/cm² above the band gap of 0.79 eV, of which a film 500 nm thick on a mirror, with no reflection at its front, absorbs 48.9. With only the radiative loss of a perfect absorber with that gap, a film's efficiency would be 22.6%.", "Without the coupling, by the same functional and shift, absorption would reach 1 per μm at 1.15 eV, which is 0.09 eV above its band gap of 1.06 eV; the spread between polarisations would be 0.25 eV; at 589 nm the absorption would be 15 per μm and the index 3.06; a film's efficiency would be 28.9%.", "The remaining notes are on the crystal's structure and ground state.", "At its size, the gap in r²SCAN is typically 20 to 40% too narrow, by our tests, and can be under half the real one."]}, "run_times": {"this_property": ["r²SCAN single point, 2 runs (12 atoms): 10 s (36 k-points) and 17 s (144 k-points) on 4 vCPUs (AMD EPYC).", "HSE06 single point with band energies (12 atoms, 54 k-points, bands at 2 k-points): 26 s on 16 vCPUs (AMD EPYC).", "r²SCAN+SOC single point with band energies (12 atoms, 54 k-points, with a search for the band edges over many further k-points): 15 s on 16 vCPUs (AMD EPYC).", "r²SCAN+SOC single point with independent-particle optics (12 atoms, 108 k-points, 2,916-point k-mesh for the optics, 98 empty bands): 34 min on 16 vCPUs (AMD EPYC).", "r²SCAN single point with independent-particle optics (12 atoms, 108 k-points, 2,916-point k-mesh for the optics, 49 empty bands): 2.8 min on 16 vCPUs (AMD EPYC).", "r²SCAN single point with independent-particle optics (12 atoms, 128 k-points, 49 empty bands): 4.4 min on 4 vCPUs (AMD EPYC).", "Together these used 10 vCPU-hours."]}}